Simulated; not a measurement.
{"formula": "Mn2Ni3Pt3", "space_group": "Pmmm", "property": "surface energy and work function", "of": {"face": "(1 1 2)", "termination": "Mn2Ni3Pt3, with Mn2Ni3Pt3 at 2.17 Å beneath it as cut"}, "method": {"name": "r²SCAN on a slab", "program": "dft", "known_error": "In our r²SCAN tests on four faces of Fe and Ni, work functions were 0.25 to 1.0 eV too low, and Fe's mean surface energy matched measurement; other magnets' are untested."}, "notes": ["The slab was started in the crystal's magnetic order, and no other was tried at the face.", "The surface stress is rough: in our test on one face of a metal, it went from 0.8 to 1.9 N/m with the mesh and the thickness.", "The moments are sizes, for each element's outermost atoms, however deep those lie. Each is within a sphere whose radius is about 0.4 of its atom's shortest bond, so a change in that bond at the face changes the value by that alone.", "The cut breaks 16.4 Ni–Pt (2.59 to 2.69 Å), 12.3 Mn–Ni (2.59 to 2.72 Å), 12.3 Mn–Pt (2.65 to 2.69 Å), 4.1 Ni–Ni (2.65 Å) and 4.1 Pt–Pt (2.73 Å) bonds per nm², for the two new faces together.", "The slab is bare and stoichiometric. A learned potential (PET-OMat) chose its cut and starting positions, from which r²SCAN relaxed it. A reconstruction may have been missed, and no other thickness was tried.", "The values leave out spin–orbit coupling.", "The remaining notes are on the crystal's structure and ground state.", "r²SCAN can give a metal moments that are too large, or that the real one lacks, and can choose the wrong order."], "values": {"surface_energy_J_per_m2": 1.88, "work_function_eV": 4.78, "tensile_surface_stress_averaged_over_directions_N_per_m": 1.7, "outer_atoms_move_out_from_slab_middle_A": {"Pt": -0.01, "Mn": 0.07, "Ni": -0.09}, "moment_within_spheres_of_topmost_atoms_μB": {"Mn": 4.1, "Ni": 0.87}, "their_moment_within_spheres_in_the_crystal_μB": {"Mn": 3.82, "Ni": 0.82}}, "structure": {"cell": {"a": 3.694, "b": 3.794, "c": 7.537}, "sites": [["Mn", "2q", 0, 0, 0.2406], ["Ni", "1b", 0.5, 0, 0], ["Ni", "1e", 0, 0.5, 0], ["Ni", "1g", 0, 0.5, 0.5], ["Pt", "1d", 0.5, 0, 0.5], ["Pt", "2t", 0.5, 0.5, 0.24]], "relaxed_in": "r²SCAN", "starting_structure": "a calculated one from the Alexandria database", "slab": {"atoms": 40, "thickness_A": 10.8, "surface_cell": {"a": 5.3, "b": 9.21, "gamma": 90.9}}}, "ground_state": {"method": "r²SCAN", "program": "dft", "energy_above_hull_meV_per_atom": 20, "magnetic_order": "ferromagnetic"}, "run_times": {"this_property": ["The learned potential PET-OMat, first guess at the structure, which DFT may not use (8 atoms): 13 s on 4 vCPUs (AMD EPYC).", "The learned potential PET-OMat, screening and relaxations of candidate slabs, 3 runs (at most 96 atoms): from 25 s (1 face) to 2.4 min (12 faces) on 16 vCPUs (AMD EPYC), summing to 3.2 min.", "r²SCAN relaxation in a fixed cell, 3 runs (spin-polarised, cell with vacuum, 4 steps): from 45 s (24 atoms, 50 k-points) to 90 s (16 atoms, 100 k-points) on 16 vCPUs, summing to 3.5 min.", "r²SCAN single point, 6 runs (spin-polarised): from 44 s (16 atoms, 225 k-points, cell with vacuum) to 3.7 min (24 atoms, 120 k-points, cell with vacuum) on 16 vCPUs, summing to 9.2 min.", "Together these used 4.3 vCPU-hours.", "These runs were for 3 cuts of its faces together."]}}